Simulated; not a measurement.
{"formula": "MnSnF4", "space_group": "P-1", "property": "surface energy and band edges", "of": {"face": "(1 -1 0)", "termination": "half a plane of Sn2F2, with F at 0.76 Å beneath it as cut"}, "method": {"name": "r²SCAN+U (U = 1.7 eV on Mn) on a slab", "program": "dft"}, "notes": ["The cut leaves half of one plane on each side, and a face that ends in a whole plane can have very different values.", "The cut breaks 4.3 Mn–F (2.10 Å) and 4.3 Sn–F (2.42 Å) bonds per nm², besides 8.6 Sn–F (2.63 to 2.71 Å) contacts, for the two new faces together.", "With a U, the d or f electrons at a face may have several states, and no other was sought.", "The slab is bare and stoichiometric. A learned potential (PET-OMat) chose its cut and starting positions, from which r²SCAN+U relaxed it.", "The values leave out spin–orbit coupling.", "The remaining notes are on the crystal's structure and ground state.", "In our tests on five chlorides and bromides, the gap in r²SCAN with a U was up to 1.5 eV too narrow. We have tested no fluoride, whose gap may be several eV too narrow.", "r²SCAN+U can choose the wrong magnetic order, or give one to a crystal that really has none."], "caution": "Some of these results are doubtful; see the notes after them.", "values": {"surface_energy_J_per_m2": null, "ionisation_energy_eV": null, "electron_affinity_eV": null}, "structure": {"cell": {"a": 5.192, "b": 5.552, "c": 6.847, "alpha": 71.22, "beta": 70.49, "gamma": 89.35}, "sites": [["Mn", "1a", 0, 0, 0], ["Mn", "1e", 0.5, 0.5, 0], ["Sn", "2i", 0.2253, 0.7336, 0.5615], ["F", "2i", 0.0246, 0.9883, 0.3095], ["F", "2i", 0.173, 0.4597, 0.3108], ["F", "2i", 0.2303, 0.3664, 0.8691], ["F", "2i", 0.3569, 0.8411, 0.8656]], "relaxed_in": "r²SCAN+U (U = 1.7 eV on Mn)", "starting_structure": "a calculated one from the Alexandria database", "slab": {"atoms": 72, "thickness_A": 11.3, "surface_cell": {"a": 7.64, "b": 12.23, "gamma": 96.3}}}, "ground_state": {"method": "r²SCAN+U", "program": "dft", "energy_above_hull_meV_per_atom": 18, "magnetic_order": "antiferromagnetic"}, "notes_on_the_results": {"notes": ["More than 3.5 Å below the face, neighbouring atoms move 0.5 Å against each other as the slab relaxes, so it may no longer be a piece of this crystal. So its figures are unreliable, and none is given as a value."], "on_the_method": {"known_error": "None applies, since it gives no value."}}, "run_times": {"this_property": ["The learned potential PET-OMat, first guess at the structure, which DFT may not use (24 atoms): 13 s on 4 vCPUs (AMD EPYC).", "The learned potential PET-OMat, screening and relaxations of candidate slabs, 4 runs: from 3.2 min (at most 96 atoms, 1 face) to 8.7 min (at most 96 atoms, 13 faces) on 16 vCPUs (AMD EPYC), summing to 22 min.", "r²SCAN+U relaxation in a fixed cell, 7 runs (spin-polarised, cell with vacuum): from 26 s (24 atoms, 12 k-points, 6 steps) to 3.2 min (144 atoms, 6 k-points, 7 steps) on 16 vCPUs (AMD EPYC), summing to 13 min.", "r²SCAN+U single point, 13 runs (spin-polarised): from 9 s (24 atoms, 42 k-points) to 3.0 min (144 atoms, 6 k-points, cell with vacuum) on 16 vCPUs (AMD EPYC), summing to 10 min.", "r²SCAN+U single point with band energies, 5 runs (spin-polarised): from 7 s (24 atoms, 16 k-points, bands at 1 k-point) to 6.0 min (144 atoms, 6 k-points, bands at 17 k-points, cell with vacuum) on 16 vCPUs (AMD EPYC), summing to 13 min.", "HSE06 single point with band energies (24 atoms, 16 k-points, bands at 3 k-points, spin-polarised): 41 s on 16 vCPUs (AMD EPYC).", "HSE06 single point, 3 runs (spin-polarised, cell with vacuum): from 61 s (24 atoms, 9 k-points) to 3.8 min (96 atoms, 2 k-points) on 16 vCPUs (AMD EPYC), summing to 7.3 min.", "Together these used 17 vCPU-hours.", "These runs were for 4 cuts of its faces together."]}}